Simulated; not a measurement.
{"formula": "MnP2O7", "space_group": "P2_1", "property": "relaxed structure and formation energy", "method": {"name": "r²SCAN+U (U = 1.7 eV on Mn)", "program": "dft", "known_error": "On oxides and halides with a U in our tests, it missed measured formation enthalpies by 0.03 eV per atom and volumes by 1% on average. Its competing phases and elements may have used any of our builds. Put on one zero, their energies agreed within 0.13 meV per atom in nine of ten, but about one magnetic run in fifty ended in another state."}, "notes": ["A learned potential took the relaxation's first steps, and DFT finished it. No distortion of lower symmetry was looked for, except any that an order of spins or orbitals brings, so the crystal may be unstable against one.", "The hull is built from a list of measured and predicted phases of these elements, in the same method. Most of those were relaxed by a learned potential and then loosely by DFT, which in a few left the potential's cell as it was.", "The energies of the metals with a U, and of O₂, F₂ and Cl₂, each have a shift that is fitted to measured formation enthalpies.", "A label such as P1 counts that element's sites, in the structure's order.", "The formation energy is relative to Mn's fitted energy, black P (measured enthalpies usually start from red P or else from white P, which lies higher) and O₂'s fitted energy.", "A real form can lie above another if it is made at high pressure or temperature. DFT can also misrank two forms, as r²SCAN puts rutile above anatase, and hcp Co above bcc.", "Its gap is called direct or indirect in the zone of the magnetic cell, which is twice as large as the crystal's primitive cell and folds its bands.", "In our tests on oxides, the gap in r²SCAN with a U missed measured ones by 0.5 eV on average, and was about as often too wide as too narrow.", "r²SCAN+U can choose the wrong magnetic order, or give one to a crystal that really has none."], "values": {"formation_energy_eV_per_atom": -2.239, "energy_above_hull_meV_per_atom": 10, "band_gap_eV": 2.06, "gap_is_direct": false, "least_direct_gap_eV": 2.1, "density_g_per_cm3": 3.19, "volume_Å3_per_atom": 11.91, "magnetic_order": "antiferromagnetic", "kind_of_order_is_decided_in_this_method": true, "net_moment_μB_per_formula_unit": 0.0, "dimensions_of_bonding": 3, "is_polar": true, "nearest_neighbours_Å": {"P–O": 1.51, "Mn–O": 1.87}, "neighbours": {"Mn": "6 O (1 at 1.87, 2 at 1.88 and 3 at 1.89 Å) [MnO₆ octahedron, angles 83 to 96°]", "P1 and P2": "4 O at 1.51 to 1.60 Å", "O1, O2, O3, O4, O5 and O6": "1 P at 1.51 to 1.53 Å and 1 Mn at 1.87 to 1.89 Å (P–O–Mn 130 to 150°)", "O7": "2 P at 1.59 and 1.60 Å (126° apart)"}, "lowest_mixture_of_other_formulas": [{"formula": "MnP3O9", "space_group": "Pccn", "share_of_atoms": 0.65, "formation_energy_eV_per_atom": -2.347, "structure_is_from": "the Materials Project"}, {"formula": "MnPO4", "space_group": "P2_1/c", "share_of_atoms": 0.3, "formation_energy_eV_per_atom": -2.34, "structure_is_by_analogy": true}, {"formula": "O2", "share_of_atoms": 0.05}], "energy_above_that_mixture_meV_per_atom": -12}, "structure": {"cell": {"a": 4.697, "b": 7.716, "c": 6.842, "beta": 106.19}, "sites": [["Mn", "2a", 0.2205, 0, 0.229], ["P", "2a", 0.2253, 0.7344, 0.6035], ["P", "2a", 0.391, 0.3186, 0.0066], ["O", "2a", 0.0521, 0.1889, 0.3341], ["O", "2a", 0.1306, 0.8382, 0.4092], ["O", "2a", 0.1516, 0.4548, 0.9574], ["O", "2a", 0.2794, 0.1342, 0.0156], ["O", "2a", 0.4082, 0.8158, 0.1341], ["O", "2a", 0.4142, 0.5746, 0.5943], ["O", "2a", 0.4173, 0.866, 0.7683]], "relaxed_in": "r²SCAN+U (U = 1.7 eV on Mn)", "before_relaxation": {"source": "a calculated one from the Materials Project", "space_group": "P2_1", "cell": {"a": 4.688, "b": 7.7, "c": 6.823, "beta": 106.3}, "sites": [["Mn", "2a", 0.2204, 0, 0.229], ["P", "2a", 0.2246, 0.7342, 0.6024], ["P", "2a", 0.3911, 0.319, 0.007], ["O", "2a", 0.0519, 0.1882, 0.3348], ["O", "2a", 0.1305, 0.8384, 0.4083], ["O", "2a", 0.1512, 0.4549, 0.9579], ["O", "2a", 0.2795, 0.1348, 0.0159], ["O", "2a", 0.4092, 0.8168, 0.1342], ["O", "2a", 0.4144, 0.5749, 0.5932], ["O", "2a", 0.4163, 0.8656, 0.7678]]}}, "notes_on_the_results": {"notes": ["Through its 6 O, Mn shares corners with 6 P. Through its 4 O, each P shares corners with 3 Mn and 1 P (P–O–P 126°).", "The crystal lies 10 meV per atom above another structure of this formula, one from the Materials Project in space group P-1. That structure has a formation energy of −2.249 eV per atom and 11.8 Å³ per atom, and is listed with 20 atoms in its primitive cell. On its own mesh of k-points, that structure's gap is 2.1 eV in r²SCAN+U (a full calculation may find another magnetic order, and a gap that differs by about 1 eV).", "The relaxed crystal is itself among the listed phases, one from the Materials Project, and the Materials Project or the COD lists a sample in its space group.", "Occupations of the d shells' natural orbitals, out of 1 for each spin, with U = 1.7 eV on Mn: Mn, majority 0.99 × 3, 0.46, 0.44 and minority 0.31, 0.30, 0.14, 0.13, 0.11."]}, "run_times": {"relaxation_and_ground_state": ["The learned potential PET-OMat, first guess at the structure, which DFT may not use (20 atoms): 15 s on 4 vCPUs (AMD EPYC).", "r²SCAN+U single point, 5 runs (20 atoms): from 14 s (36 k-points, light settings) to 24 s (40 k-points, spin-polarised) on 4 vCPUs (AMD EPYC), summing to 90 s.", "r²SCAN+U single point, 14 runs (spin-polarised): from 8 s (40 atoms, 16 k-points, light settings) to 33 s (40 atoms, 80 k-points) on 16 vCPUs (AMD EPYC), summing to 3.2 min.", "r²SCAN+U relaxation (20 atoms, 40 k-points, spin-polarised, 6 steps): 20 s on 16 vCPUs (AMD EPYC).", "r²SCAN+U single point with band energies, 3 runs (40 atoms, 80 k-points, spin-polarised): from 41 s (bands at 10 k-points) to 4.4 min (bands at 53 k-points) on 16 vCPUs, summing to 6.0 min.", "Together these used 2.7 vCPU-hours."]}}